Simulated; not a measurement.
{"formula": "AgGaS2", "space_group": "I-42d", "property": "an insulator's quasiparticle gap, as photoemission measures it", "method": {"name": "G₀W₀, starting from the crystal as relaxed in r²SCAN", "program": "dft", "settings": {"start": "r²SCAN"}, "as_run": ["G₀W₀ from r²SCAN, by the DFT code, on the structure that r²SCAN relaxed in the DFT code, with the screening's full dependence on frequency and without spin–orbit coupling or phonons."], "by_quantity": ["band gap, least direct gap: G₀W₀ from r²SCAN"], "in_general": "One step of many-body perturbation theory corrects a starting functional's band edges for screened exchange and correlation. Excitons, phonons and spin–orbit coupling, which usually lower absorption edges, are left out. Started from r²SCAN it averaged 0.1 eV above 24 simple solids' measured gaps, and started from HSE06 0.3, scattering by 0.2. Those tests extrapolated the basis, where this calculation takes the DFT code's correction for it, and their errors needn't hold where compact d or f levels form a band edge. The DFT code calculates the quasiparticle levels. Our own scripts extrapolate them in k-points, apply the DFT code's correction for the incomplete basis, interpolate the corrections onto the crystal's denser bands, and for heavy atoms may estimate spin–orbit coupling from its effect in r²SCAN."}, "notes": ["G₀W₀ from r²SCAN, by the DFT code, on the structure that r²SCAN relaxed in the DFT code, with the screening's full dependence on frequency and without spin–orbit coupling or phonons."], "caution": "Some of these results are doubtful; see the notes after them.", "values": {"band_gap_by_G₀W₀_from_r²SCAN_in_eV": 2.59, "least_direct_gap_by_G₀W₀_from_r²SCAN_in_eV": 2.59, "excess_of_the_least_direct_gap_over_the_band_gap_by_G₀W₀_from_r²SCAN_in_eV": 0}, "structure": {"cell": {"a": 5.758, "c": 10.384}, "sites": [["Ag", "4a", 0, 0, 0], ["Ga", "4b", 0, 0, 0.5], ["S", "8d", 0.2894, 0.25, 0.125]], "relaxed_in": "r²SCAN", "starting_structure": "a measured one from the Crystallography Open Database"}, "notes_on_the_results": {"notes": ["Band gap by G₀W₀: 2.59 eV, direct, at Γ.", "In r²SCAN, G₀W₀'s two edge states lie 1.57 eV apart. With bare exact exchange in place of r²SCAN's exchange and correlation they would lie 8.8 eV apart, so screening takes back 6.2 eV. The quasiparticles' weights Z are 0.76 at the top and 0.80 at the bottom.", "Convergence: 32 k-points, with the screening and the empty bands cut off at 100 eV, give an unconverged 2.22 eV between the final edge states. Extrapolating the mesh, from 16 and 32 points, changes that by +0.05 eV. The DFT code's own correction for the incomplete basis, taken from two further runs on that finer mesh, one without it and one with it and with the program's own choice of bands and screening cutoff, changes those states' separation by +0.32 eV. The numerical error is about ±0.25 eV, mostly from the basis. That error's share from the basis isn't measured for this crystal, but is taken as 40% of the correction, and at least 0.25 eV.", "The compact d levels of Ag converge very slowly with the basis in GW, so where they form a band edge, the gap rests on the DFT code's correction for that basis, and may be off by a few tenths of an eV. Spin–orbit coupling changes r²SCAN's gap by under 0.02 eV."], "on_the_method": {"caveats": ["The compact d levels of Ag converge very slowly with the basis in GW, so where they form a band edge, the gap rests on the DFT code's correction for that basis, and may be off by a few tenths of an eV.", "The numerical error is about ±0.25 eV, mostly from the basis. That error's share from the basis isn't measured for this crystal, but is taken as 40% of the correction, and at least 0.25 eV."], "uncertainty_of_the_calculation": {"band gap": "0.25 eV"}}}, "run_times": {"this_calculation": ["G₀W₀@r²SCAN quasiparticle energies with their ground state, 2 runs (8 atoms, 435 bands, 100 eV screening cutoff): 2.2 min (16 k-points) and 13 min (32 k-points) on 4 vCPUs (Intel Xeon).", "G₀W₀@r²SCAN quasiparticle energies without the basis correction, with their ground state (8 atoms, 32 k-points, 435 bands, 100 eV screening cutoff): 31 s on 4 vCPUs (Intel Xeon).", "G₀W₀@r²SCAN quasiparticle energies with the basis correction, with their ground state (8 atoms, 32 k-points, 270 bands, 101 eV screening cutoff): 29 s on 4 vCPUs (Intel Xeon).", "r²SCAN single point with band energies, 2 runs (8 atoms, 75 k-points): 10 s (bands at 1 k-point) and 11 s (bands at 5 k-points) on 4 vCPUs (Intel Xeon).", "r²SCAN+SOC single point with band energies (8 atoms, 75 k-points, with a search for the band edges over many further k-points): 38 s on 16 vCPUs (Intel Xeon).", "Together these used 76 vCPU-minutes."]}}